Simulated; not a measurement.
{"formula": "Ca2Zn6Sn", "space_group": "P-3m1", "property": "Bader charges", "method": {"name": "r²SCAN, with Bader's analysis of the density", "program": "our DFT code", "known_error": "In our tests on over 100 crystals, our DFT code's and VASP's mean charges of an element differed by 0.01 e in the median, and by about 0.3 e at most, in perchlorates, where our DFT code's match a calculation with all the electrons."}, "notes": ["A Bader charge is not an oxidation state: in a salt it's usually smaller, and in an alloy it also counts how the atoms share the space.", "Our own script averages the atoms' charges, and gives any maximum of the density on a bond between two like atoms of a non-metal or metalloid to those atoms.", "Electrons between the atoms, as in an electride, count as an atom's unless the density has a maximum there.", "The values leave out spin–orbit coupling."], "structure": {"cell": {"a": 5.75, "c": 6.096}, "sites": [["Ca", "2d", "1/3", "2/3", 0.1463], ["Zn", "6i", 0.1826, 0.8174, 0.6444], ["Sn", "1a", 0, 0, 0]], "relaxed_in": "r²SCAN", "starting_structure": "a calculated one from the Alexandria database"}, "values": {"mean_charges_e": {"Ca": 1.36, "Zn": -0.31, "Sn": -0.84}, "mean_basin_volumes_Å3": {"Ca": 14.6, "Zn": 19.0, "Sn": 31.1}}, "ground_state": {"method": "r²SCAN", "program": "our DFT code", "energy_above_hull_meV_per_atom": 86, "magnetic_order": "none"}, "run_times": {"this_property": ["Our DFT code, r²SCAN single point with Bader charges (9 atoms, 600 k-points): 27 s on 4 vCPUs (AMD EPYC)."]}}